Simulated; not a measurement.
{"formula": "Sc2Zn5In", "space_group": "Cmcm", "property": "Bader charges", "method": {"name": "r²SCAN, with Bader's analysis of the density", "program": "our DFT code", "known_error": "In our tests on over 100 crystals, our DFT code's and VASP's mean charges of an element differed by 0.01 e in the median, and by about 0.3 e at most, in perchlorates, where our DFT code's match a calculation with all the electrons."}, "notes": ["Sites are numbered by element in the order of the structure's list, and are given only where an element's atoms differ by 0.05 e or more.", "A Bader charge is not an oxidation state: in a salt it's usually smaller, and in an alloy it also counts how the atoms share the space.", "Our own script averages the atoms' charges, and gives any maximum of the density on a bond between two like atoms of a non-metal or metalloid to those atoms.", "Electrons between the atoms, as in an electride, count as an atom's unless the density has a maximum there."], "values": {"mean_charges_e": {"Sc": 1.53, "Zn": -0.42, "In": -0.95}, "charges_of_unlike_sites_e": {"Zn1": -0.22, "Zn2": -0.37, "Zn3": -0.57}, "mean_basin_volumes_Å3": {"Sc": 12.8, "Zn": 17.6, "In": 28.9}}, "structure": {"cell": {"a": 4.078, "b": 15.615, "c": 8.942}, "sites": [["Sc", "4a", 0, 0, 0], ["Sc", "4c", 0, 0.1932, 0.25], ["Zn", "4c", 0, 0.3783, 0.25], ["Zn", "8f", 0, 0.1957, 0.6058], ["Zn", "8f", 0, 0.3539, 0.5216], ["In", "4c", 0, 0.543, 0.25]], "relaxed_in": "r²SCAN", "starting_structure": "a calculated one from the Alexandria database"}, "ground_state": {"method": "r²SCAN", "program": "our DFT code", "energy_above_hull_meV_per_atom": 58, "magnetic_order": "none"}, "run_times": {"this_property": ["Our DFT code, r²SCAN single point with Bader charges (16 atoms, 400 k-points): 31 s on 16 vCPUs (Intel Xeon)."]}}